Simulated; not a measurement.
{"formula": "Na2TiO3", "space_group": "C2/c", "property": "elastic stiffness", "method": {"name": "r²SCAN, from the stresses under strains of about 1% with the atoms relaxed, at 0 K", "program": "dft", "known_error": "In our tests of r²SCAN on semiconductors and insulators without moments, the bulk modulus was typically 6% from the measured one (167 crystals), and the shear modulus 4%, mostly too high (57)."}, "notes": ["The constants are the independent ones, in Voigt's notation, with x along a and y in the plane of a and b.", "The first three moduli are a polycrystal's, as Hill's means of Reuss's and Voigt's bounds, and they give the sound speeds and the Debye temperature. The hydrostatic bulk modulus is a single crystal's, in the limit of zero pressure. The minimum conductivity is Cahill's estimate of what vibrations alone would carry in the same solid fully disordered, at high temperature, and isn't the crystal's.", "An elastically stable crystal can still have unstable vibrations.", "The remaining notes are on the crystal's structure and ground state.", "In a wide-gap oxide of Ti, V, Nb, Ta, Mo or W, the gap in r²SCAN is typically 0 to 15% below the measured edge of absorption, by our tests."], "caution": "Some of these results are doubtful; see the notes after them.", "values": {"bulk_modulus_GPa": 77.1, "shear_modulus_GPa": 35.9, "young_modulus_GPa": 93.2, "poisson_ratio": 0.3, "elastically_stable": true, "elastic_constants_GPa": {"C11": 147, "C12": 45.8, "C13": 46.2, "C22": 99.5, "C23": 67.4, "C33": 146, "C44": 28.9, "C55": 56.5, "C66": 47.4, "C15": -11.3, "C25": 7.1, "C35": -36.9, "C46": -14.9}, "density_g_per_cm3": 2.96, "hydrostatic_bulk_modulus_GPa": 75.3, "bulk_modulus_bounds_GPa": [75.3, 79.0], "shear_modulus_bounds_GPa": [29.7, 42.1], "universal_anisotropy_index": 2.1, "bulk_over_shear_modulus": 2.15, "young_moduli_along_x_y_z_GPa": [122, 51.6, 69.0], "linear_compressibilities_along_x_y_z_per_TPa": [4.14, 5.5, 3.64], "longitudinal_sound_speed_km_per_s": 6.49, "transverse_sound_speed_km_per_s": 3.48, "mean_sound_speed_km_per_s": 3.89, "debye_temperature_K": 489, "minimum_lattice_thermal_conductivity_W_per_m_K": 1.3}, "measured": ["Measured on Na2TiO3 (phase not stated): density 3.19 g/cm³."], "structure": {"cell": {"a": 9.891, "b": 6.445, "c": 5.531, "beta": 115.64}, "sites": [["Na", "8f", 0.1651, 0.0828, 0.0637], ["Ti", "4e", 0, 0.4161, 0.25], ["O", "4e", 0, 0.1415, 0.25], ["O", "8f", 0.1364, 0.4483, 0.065]], "relaxed_in": "r²SCAN", "starting_structure": "a calculated one from the Materials Cloud three-dimensional crystals database, as copied in the data set Massive Atomic Diversity"}, "ground_state": {"method": "r²SCAN", "program": "dft", "energy_above_hull_meV_per_atom": 0, "magnetic_order": "none"}, "notes_on_the_results": {"notes": ["The crystal is so anisotropic that its polycrystal's shear modulus, and what follows from that, is only a rough guide."]}, "run_times": {"this_property": ["r²SCAN relaxation in a fixed cell for the elastic constants, 9 runs (12 atoms, 126 k-points): from 7 s (2 steps) to 16 s (5 steps) on 16 vCPUs (AMD EPYC), summing to 1.7 min."]}}